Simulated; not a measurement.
{"formula": "Fe3Pt7", "space_group": "C2/m", "property": "electric field gradients and quadrupole couplings", "method": {"name": "r²SCAN", "program": "dft", "known_error": "These runs use the DFT code's usual PAW data, as the ground state did."}, "notes": ["The gradients are for atoms at rest. Vzz is the tensor's principal value of largest size. A site's number counts its element's sites in the structure's order.", "Spin–orbit coupling is left out, which can move the gradients at and beside Pt. In our tests it moved some heavy elements' by next to nothing, and Bi's in Bi₂Se₃ by over half.", "The gradients are those of the magnetic state, whose order, uneven filling of the orbitals or slight distortion can give a site a gradient or an asymmetry that the structure's symmetry forbids. Where it makes a site's atoms differ, the largest is given.", "The remaining notes are on the crystal's structure and ground state.", "r²SCAN puts the magnetic metals Cr, Fe and Co too low in energy beside many of their compounds, so one that has been made can seem unstable, most of all where that element is among its competing phases.", "r²SCAN can give a metal moments that are too large, or that the real one lacks, and can choose the wrong order."], "caution": "Some of these results are doubtful; see the notes after them.", "values": {"sites": {"Fe1": {"Vzz_1e21_V_per_m2": 1.37, "asymmetry": 0.62}, "Fe2": {"Vzz_1e21_V_per_m2": -0.98, "asymmetry": 0.83}, "Fe3": {"Vzz_1e21_V_per_m2": 1.33, "asymmetry": 0.81}, "Pt1": {"Vzz_1e21_V_per_m2": -2.25, "asymmetry": 0.19, "Vzz_axis": "at 85° to its shortest bond (to Fe)"}, "Pt2": {"Vzz_1e21_V_per_m2": 1.32, "asymmetry": 0.39, "Vzz_axis": "at 48° to its shortest bond (to Fe)"}, "Pt3": {"Vzz_1e21_V_per_m2": 6.9, "asymmetry": 0.26, "Vzz_axis": "at 40° to its shortest bond (to Fe)"}, "Pt4": {"Vzz_1e21_V_per_m2": 2.31, "asymmetry": 0.79, "Vzz_axis": "along its bonds to Fe and Pt"}, "Pt5": {"Vzz_1e21_V_per_m2": 6.27, "asymmetry": 0.66, "Vzz_axis": "at 75° to its shortest bond (to Fe)"}}}, "structure": {"cell": {"a": 12.458, "b": 7.736, "c": 6.053, "beta": 91.43}, "sites": [["Fe", "4g", 0, 0.2325, 0], ["Fe", "4i", 0.2489, 0, 0.515], ["Fe", "4i", 0.3421, 0, 0.0996], ["Pt", "4i", 0.0528, 0, 0.3053], ["Pt", "4i", 0.1498, 0, 0.8908], ["Pt", "4i", 0.452, 0, 0.7426], ["Pt", "8j", 0.0999, 0.2685, 0.6054], ["Pt", "8j", 0.1997, 0.2471, 0.2029]], "relaxed_in": "r²SCAN", "starting_structure": "a calculated one from the Alexandria database"}, "ground_state": {"method": "r²SCAN", "program": "dft", "energy_above_hull_meV_per_atom": 39, "magnetic_order": "ferromagnetic"}, "notes_on_the_results": {"notes": ["At Pt2, a coarser mesh of k-points changes the gradient by 8%.", "By Löwdin's projections in the DFT code, Pt3's d orbitals hold 9.04 electrons, and dxy + dx²−y² − (dxz + dyz)/2 − dz² is −0.04, with z along the axis of Vzz; Pt4's d orbitals hold 9.04 electrons, and dxy + dx²−y² − (dxz + dyz)/2 − dz² is −0.02, with z along the axis of Vzz; Pt5's d orbitals hold 9.04 electrons, and dxy + dx²−y² − (dxz + dyz)/2 − dz² is −0.01, with z along the axis of Vzz. These counts move charge from anions to cations, so they compare only between sites with like neighbours, and to about 0.03 electron. A positive imbalance makes Vzz more positive, but uneven p orbitals, which aren't counted, often outweigh it.", "The gradient at Pt1, Pt2, Pt3, Pt4 and Pt5 is what is left of large parts that cancel.", "At Fe1, Fe2 and Fe3, a coarser mesh of k-points may change the gradient by up to a quarter, or by 0.04 × 10²¹ V/m² where it is small.", "We haven't compared a gradient at Pt1, Pt2, Pt3, Pt4 and Pt5 with measurement, so the known error doesn't cover it.", "Where the asymmetry is near 1, Vzz's sign and axis say little."]}, "run_times": {"this_property": ["r²SCAN single point with electric field gradients (20 atoms, 672 k-points, spin-polarised): 8.1 min on 16 vCPUs (Intel Xeon).", "r²SCAN single point with electric field gradients on a coarser k-mesh as a check (20 atoms, 320 k-points, spin-polarised): 3.5 min on 16 vCPUs (Intel Xeon).", "r²SCAN single point (20 atoms, 320 k-points, spin-polarised): 2.5 min on 16 vCPUs (AMD EPYC).", "Together these used 3.8 vCPU-hours."]}}